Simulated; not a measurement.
{"formula": "Rb2FeP2O6", "space_group": "C2/m", "property": "effective masses", "method": {"name": "r²SCAN+U without spin–orbit coupling or phonons, as the bare bands' conductivity masses, averaged over each edge's carriers at 300 K", "program": "The DFT code and BoltzTraP2 26.3.1"}, "notes": ["A carrier's mass is the harmonic mean over directions.", "The distance to the next band is the least at one k-point, among the states within 0.1 eV of the edge.", "The moments are held in their order, which a real crystal may have lost at 300 K. Another order, even of nearly the same energy, can halve or double a heavy mass.", "Values are capped at 50 mₑ. A heavier mass is only rough, and the interpolation's noise can make it far too light.", "These masses can depend strongly on the U, and with the same U two codes differed by a quarter in one of our tests. Real carriers in such a crystal may hop as small polarons, which are left out.", "The remaining notes are on the crystal's structure and ground state.", "In our tests on oxides, the gap in r²SCAN with a U missed measured ones by 0.5 eV on average, and was about as often too wide as too narrow.", "r²SCAN+U can choose the wrong magnetic order, or give one to a crystal that really has none."], "caution": "Some of these results are doubtful; see the notes after them.", "structure": {"cell": {"a": 9.766, "b": 5.778, "c": 6.461, "beta": 122.26}, "sites": [["Rb", "4i", 0.226, 0, 0.6758], ["Fe", "2a", 0, 0, 0], ["P", "4i", 0.4295, 0, 0.2985], ["O", "4i", 0.2512, 0, 0.2256], ["O", "8j", 0.0239, 0.2787, 0.7795]], "relaxed_in": "r²SCAN+U (U = 2.5 eV on Fe)", "starting_structure": "a calculated one from the Alexandria database"}, "values": {"electron_mass_mₑ": 14, "electron_masses_by_direction_mₑ": {"along a": 7.3, "along b": 14, "normal to the ab plane": "over 50"}, "electron_density_of_states_mass_mₑ": 16, "effective_density_of_conduction_states_at_300_K_per_cm3": 1.6e+21, "distance_to_the_next_conduction_band_of_its_spin_eV": 0.0, "hole_mass_mₑ": 12, "hole_masses_by_direction_mₑ": {"along b": 4.0, "at 6° from a": "over 50", "at 6° from the normal to the ab plane": "over 50"}, "hole_density_of_states_mass_mₑ": 16, "effective_density_of_valence_states_at_300_K_per_cm3": 1.6e+21, "distance_to_the_next_valence_band_of_its_spin_eV": 0.77}, "ground_state": {"method": "r²SCAN+U", "program": "dft", "energy_above_hull_meV_per_atom": 41, "magnetic_order": "antiferromagnetic"}, "notes_on_the_results": {"notes": ["Electrons: 7.26 mₑ along a, 13.9 along b and 910 normal to the ab plane, with a harmonic mean of 14.2. Their density-of-states mass, with all bands and valleys, is 16.0 mₑ. At the edge's own wavevector, the next band of its spin lies 0.16 eV higher. Among the states within 0.1 eV of the edge, that vertical distance falls to zero.", "Holes: 4.04 mₑ along b, 280 at 6° from a and 1300 at 6° from the normal to the ab plane, with a harmonic mean of 11.9. Their density-of-states mass, with all bands and valleys, is 15.9 mₑ. At the edge's own wavevector, the next band of its spin lies 0.98 eV lower. Among the states within 0.1 eV of the edge, that vertical distance falls to about 0.77 eV.", "The magnetic cell is twice as large as the crystal's primitive cell. That folds the bands, so the next band can be the same one, brought from another wavevector.", "The remaining notes are on the crystal's structure and ground state.", "The lowest calculated mixture of competing phases rests on the fitted energy of Fe, with which that metal's compounds are usually off by 0.1 eV for each of its atoms, and seldom by over 0.3. Alloys and other metal-rich compounds of Fe are left out in r²SCAN+U, and one of them might lower the mixture."], "on_the_method": {"known_error": "We have no test on magnets or on bands as narrow as its electrons' and holes', whose masses depend strongly on the functional and the U, and whose real carriers often hop as small polarons."}}, "run_times": {"this_property": ["r²SCAN+U single point with band energies, 5 runs (22 atoms, 144 k-points, spin-polarised): from 18 s (bands at 1 k-point) to 2.7 min (bands at 320 k-points) on 16 vCPUs, summing to 5.8 min.", "BoltzTraP2, band interpolation and Boltzmann transport (22 atoms, 6 bands, 187 irreducible k-points): 3 s on 4 vCPUs (AMD EPYC).", "Together these used 93 vCPU-minutes."]}}